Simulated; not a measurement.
{"formula": "Nd4Cu2O7", "space_group": "C2/m", "property": "refractive index and optical absorption", "method": {"name": "r²SCAN by independent particles, moved to HSE06's gap, without excitons, local fields, phonons or spin–orbit coupling", "program": "our DFT code"}, "notes": ["The 4f electrons of Nd are held in the core, so every transition from or to them is missing, and the real crystal can absorb light below these onsets.", "The onsets share the error of HSE06's gap. In our tests on 80 compounds of Cu or Ag, HSE06 missed the measured gap by 0.35 eV on average, and was usually too narrow.", "Coordinates of k are in the reciprocal axes of the conventional cell.", "The remaining notes are on the crystal's structure and ground state.", "Nd is calculated as trivalent, with its 4f electrons held in the core, so their moment and levels are left out. Its PAW file is pslibrary's, regenerated with an added f projector that was set by agreement with VASP.", "r²SCAN binds monovalent Cu in oxides too weakly against divalent Cu and the metal, by about 0.1 eV for each Cu atom in our test against measurement. So it makes Cu₂O unstable against CuO and Cu, though the real one is stable.", "r²SCAN puts Cu's and Ag's filled d levels too high, so such a compound's gap is typically 0.8 to 1.5 eV too narrow, and can close."], "structure": {"cell": {"a": 12.765, "b": 3.772, "c": 8.484, "beta": 109.48}, "sites": [["Nd", "4i", 0.3421, 0, 0.6812], ["Nd", "4i", 0.3573, 0, 0.1667], ["Cu", "2a", 0, 0, 0], ["Cu", "2c", 0, 0, 0.5], ["O", "2b", 0, 0.5, 0], ["O", "4i", 0.0093, 0, 0.292], ["O", "4i", 0.2534, 0, 0.8805], ["O", "4i", 0.2747, 0, 0.3846]], "relaxed_in": "r²SCAN", "starting_structure": "a calculated one from the Materials Project"}, "values": {"refractive_index_at_long_wavelengths": 2.13, "electronic_permittivity": 4.56, "refractive_index_at_589_nm": 2.2, "refractive_index_at_589_nm_by_polarisation": {"perpendicular to the bc plane": 2.14, "along c": 2.23, "along b": 2.24}, "birefringence_at_long_wavelengths": 0.078, "birefringence_at_589_nm": 0.098, "abbe_number": 21, "onset_of_direct_absorption_at_1_per_μm_eV": 3.55, "onset_above_band_gap_eV": 0.34, "onset_of_direct_absorption_at_10_per_μm_eV": 3.91, "direct_absorption_at_589_nm_per_μm": 0, "efficiency_of_an_ideal_solar_cell_0.5_μm_thick_by_direct_absorption_percent": 0.8}, "ground_state": {"method": "r²SCAN", "program": "our DFT code", "energy_above_hull_meV_per_atom": 38, "magnetic_order_without_4f_moments": "none"}, "notes_on_the_results": {"notes": ["Every transition is moved up by 1.07 eV, which makes the least direct gap 3.55 eV, as in HSE06. The band gap in HSE06 is 3.21 eV, and without phonons nothing is absorbed between the two.", "The transition across r²SCAN's least direct gap, at a point near k = (0.02, 0.45, 0.47), is weak: its Kane energy 2|p|²/m is 0.12 eV, as a mean over polarisations. The first transition at that point whose mean Kane energy is 1 eV or more lies 1.49 eV higher.", "Some polarisation reaches 1 per μm at 3.55 eV, and at 3.82 eV all of them do, a spread of 0.27 eV. The first polarisation lies at 5° from a and the last along b, 90° apart.", "Up to 11 eV, the mean ε₂, smoothed, has peaks of 3.2 at 5.1 eV and 5.3 at 7.8 eV."], "on_the_method": {"known_error": "We have no test with 4f electrons held in the core, and in our tests on 54 other crystals with direct gaps over 1.2 eV, it missed the refractive index measured below the gap by 3% on average."}}, "run_times": {"this_property": ["Our DFT code, HSE06 single point with band energies (13 atoms, 60 k-points, bands at 4 k-points): 80 s on 16 vCPUs (AMD EPYC).", "Our DFT code, r²SCAN single point with independent-particle optics, 2 runs (13 atoms, 108 k-points): 27 s (1 k-point for the optics, 40 empty bands) and 7.2 min (61 empty bands) on 4 vCPUs (AMD EPYC).", "Together these used 52 vCPU-minutes."]}}